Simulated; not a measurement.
{"title": "Selective deposition: the packing of a layer of SiMe₃(NMe₂) [(dimethylamino)trimethylsilane] on bare Pt(111)", "series": [{"series": "Selective deposition: a layer of SiMe₃(NMe₂) [(dimethylamino)trimethylsilane] on each surface", "what_changes": "the surface"}, {"series": "Selective deposition: a layer of each inhibitor on bare Pt(111)", "what_changes": "the inhibitor"}], "layer": "a layer of SiC₅H₁₄N from SiMe₃(NMe₂), held by C–Pt and N–Pt bonds", "equation": "SiMe₃(NMe₂) → SiC₅H₁₄N* + ½ H₂", "notation": "A star marks what is bound to the surface.", "method": {"slab": "The slab was cut from the bulk crystal, with 4 atomic layers. The lowest 2 are held at the bulk's places. Its pattern was then repeated in a wider cell. For this record DFT relaxed all but the 50 held atoms of the slab's 100 (Pt₁₀₀), in a periodic cell of 13.88 by 13.88 Å at 120° (1.67 nm²) that is 25 Å high.", "dft": "Plane-wave PAW DFT, with a cutoff of 570 eV (around which the plane waves fade out), a 2×2 mesh of k-points shifted from Γ by 0.5 and 0.5 of a step, Gaussian smearing of 0.2 eV and a dipole correction. Each gas is one molecule in a box, at the same cutoff. Structures were converged on r²SCAN+rVV10's own forces, nearly always to 0.04 eV/Å, and to 0.1 unless a doubt says otherwise, by our optimiser, in which a learned potential only chooses the next point. Each energy is then a single point with a search for lower electronic states, magnetic ones included. The values in optB88-vdW, rev-vdW-DF2 and RPBE are such single points on r²SCAN+rVV10's structures, and not those methods' own minima or saddles. RPBE has no dispersion term, so can put a state that dispersion binds, as it does a large adsorbed molecule, far too high.", "form": "Its form is the product of a first reaction on the clean face: scission of one of its C–H bonds. Our rule on r²SCAN+rVV10's rates picked it as the likeliest to last, of the forms that were calculated. The hydrogen that it leaves on the face is taken to go as H₂, with no barrier calculated. The fragment may well go on to lose more, which this layer leaves out.", "search": "Molecules were added one at a time, from 405 starts in all, which the potential PET-MAD (PET-MAD-S 1.6, learned from r²SCAN without spin), with D3(BJ) added, relaxed and ranked. The molecules could change their sites, and evenly spaced starts were tried too. The best were also annealed from 450 K with a second learned potential. At each listed coverage DFT took a few steps from the best few of each search, and relaxed the lowest. A lower packing may exist."}, "known_errors": ["This method's transition states missed our check against measurements: r²SCAN+rVV10 put 18 of 19, mostly of small molecules on silicon and metals, lower against the gas than experiments do, and was off by 0.38 eV on average (76% of their mean size, or 3.7 decades in a rate at 250 °C), and rev-vdW-DF2 by 0.30 eV (59%). A second check judged r²SCAN+rVV10's mean errors by pass marks that we fixed beforehand. Its measurements are mostly of small molecules, and its desorptions mostly of weakly bound ones, near 200 K. The 55 free-energy barriers to desorption from metals were 22% off, mostly too high, which passes, but is no better than guessing one value for all (rev-vdW-DF2 was 30% off, mostly too low, and misses). Without Au and Ag r²SCAN+rVV10's error is 32%, which would miss. The 31 on bare oxides and graphite were 18% off, which passes (rev-vdW-DF2 was 29% off, and misses). The 20 prefactors of desorption were 1.5 decades off, mostly too high, which only just passes, but is no better than guessing one value for all. The 16 free-energy barriers to a first reaction on metals were 26% off, mostly too low, which misses (rev-vdW-DF2 was 26% off, mostly too low, and misses). The 14 free-energy barriers to a layer's decomposition on metals were 51% off, mostly too high, which misses, and is no better than guessing one value for all (rev-vdW-DF2 was 50% off, and misses). The worst was four times too high, in a perfect layer that left its fragments no free site, and 3 more layers gave no value. The 10 chances that a precursor reacts at a collision were 4.2 decades off, too high in 8, which misses, and is no better than guessing one value for all (rev-vdW-DF2 was 4.0 decades off, too high in 8, and misses). About half of those references are our estimates from the dose that saturates a face, whereas the calculation is for its best site. The 12 chances that H₂ or CH₄ reacts at a collision with a metal were 1.6 decades off, too high in 12, which passes (rev-vdW-DF2 was 1.0 decades off, too high in 10, and passes). The 43 full layers' densities were 27% off, which misses. On metals the outcome was right for 42 of 43 molecules that react on heating, and 18 of 27 that leave whole, which misses. Another 5 of its slowest cases hadn't ended. No rate was checked for a precursor of Mo, Ru or Hf, on a native oxide, or for any precursor on a layer.", "Of 30 random early layers that were searched again, twice as hard and from another seed, 28 (nine on conductors) were compared in r²SCAN+rVV10, as the other two had since been given another form. The full layer's count changed in 10 (36%), by one molecule in seven and by two in three, so its density is rough. At the same coverage the mean energy of adding moved by 0.05 eV on average (4% of its mean size), either way. The first molecule's moved by over 0.1 eV in five, and by 0.69 eV (32%) at most.", "Every molecule takes one form, that of the first on the clean face, and counts only if it lies about as close to the face as that. Later reactions, such as further bonds to the face or cross-links, are left out, as are the barriers to adding each molecule. The cell holds a whole number of molecules, so the density comes in steps of 0.60 per nm². A real layer has disorder and gaps that so small a cell can't show.", "Energies are electronic ones, extrapolated to no smearing, with no zero-point, thermal or entropy terms and no spin–orbit coupling. They hold for this slab and coverage, and the slab's size wasn't varied for this case.", "These are calculated steps on ideal slabs, and no forecast of whether or where a film grows, even where the methods agree. A rule that we built on such steps called 22 of 50 published cases of selective deposition rightly (44%), where always saying “no selectivity” gets 25."], "coverages": {"about": "An energy of adding is the equation's, for each molecule that was added since the row before, and is negative where that is favourable. Heights are those of each molecule's top atom above the clean face's four highest heavy atoms. The hidden share and the widest opening (a circle's diameter) are of the molecules' van der Waals spheres, seen from straight above. The spacing is the mean distance to the nearest molecule's foot. Charges are Bader's, for each molecule's largest fragment. All but the energies are r²SCAN+rVV10's.", "in_order": [{"molecules": 0, "per_nm2": 0.0, "dipole_e_Å": 0.0, "work_function_eV": 5.81}, {"molecules": 1, "per_nm2": 0.6, "energy_of_adding_eV": {"r²SCAN+rVV10": -1.57, "rev-vdW-DF2": -1.2, "optB88-vdW": -1.26, "RPBE": 0.71}, "bonds_to_the_face": {"C–Pt": {"for_each_molecule": 1.0, "mean_Å": 2.06}, "N–Pt": {"for_each_molecule": 1.0, "mean_Å": 2.17}}, "heights_Å": [5.5], "spacing_Å": 13.9, "hidden_share": 0.26, "widest_opening_Å": 8.7, "charge_e": 0.22, "dipole_e_Å": 1.02, "work_function_eV": 4.7}, {"molecules": 2, "per_nm2": 1.2, "bonds_to_the_face": {"C–Pt": {"for_each_molecule": 1.0, "mean_Å": 2.06}, "N–Pt": {"for_each_molecule": 1.0, "mean_Å": 2.19}}, "heights_Å": [5.5, 5.5], "spacing_Å": 7.1, "hidden_share": 0.52, "widest_opening_Å": 7.9, "charge_e": 0.14, "dipole_e_Å": 1.64, "work_function_eV": 4.04}, {"molecules": 3, "per_nm2": 1.8, "is": "the full layer", "bonds_to_the_face": {"C–Pt": {"for_each_molecule": 1.0, "mean_Å": 2.06}, "N–Pt": {"for_each_molecule": 1.0, "mean_Å": 2.21}}, "heights_Å": [5.5, 5.5, 5.5], "spacing_Å": 7.1, "hidden_share": 0.78, "widest_opening_Å": 2.3, "charge_e": 0.08, "dipole_e_Å": 2.05, "work_function_eV": 3.6}, {"molecules": 4, "per_nm2": 2.4, "is": "one more than the full layer", "bonds_to_the_face": {"C–Pt": {"for_each_molecule": 1.0, "mean_Å": 2.06}, "N–Pt": {"for_each_molecule": 0.8, "mean_Å": 2.25}}, "heights_Å": [5.5, 5.5, 5.5, 6.6], "spacing_Å": 6.6, "hidden_share": 0.95, "widest_opening_Å": 1.1, "charge_e": 0.03, "dipole_e_Å": 1.97, "work_function_eV": 3.69}]}, "full_layer": {"criterion": "By our own criterion the layer is full once further molecules would each gain over 0.8 eV less than the first, on average. That is, roughly and within bounds of our own, how much more weakly a molecule could bind and still be taken up and stay at 200 °C.", "molecules": 3, "per_nm2": 1.8, "count_by_each_method_among_the_listed_coverages": {"r²SCAN+rVV10": 3, "rev-vdW-DF2": 3, "optB88-vdW": 3, "RPBE": 3}}, "values": [{"quantity": "the energy of adding the first molecule", "eV": {"r²SCAN+rVV10": -1.57, "rev-vdW-DF2": -1.2, "optB88-vdW": -1.26, "RPBE": 0.71}, "agreement": "The slab's 3 methods with dispersion agree on the sign, and span 0.37 eV, or 24% of r²SCAN+rVV10's value. RPBE, without dispersion, has the opposite sign to r²SCAN+rVV10."}, {"quantity": "the mean energy of adding a molecule, up to the full layer", "eV": {"r²SCAN+rVV10": -1.38, "rev-vdW-DF2": -1.02, "optB88-vdW": -1.13, "RPBE": 0.96}, "agreement": "The slab's 3 methods with dispersion agree on the sign, and span 0.36 eV, or 26% of r²SCAN+rVV10's value. RPBE, without dispersion, has the opposite sign to r²SCAN+rVV10."}], "notes": ["On a 3×3 mesh of k-points, r²SCAN+rVV10 moves the first molecule's energy by +0.05 eV (3%).", "On a 3×3 mesh of k-points, r²SCAN+rVV10 moves the full layer's mean energy by +0.01 eV (1%)."], "structure": {"about": "The full layer as r²SCAN+rVV10 relaxed it, in Å, without the hydrogens on carbon. The vacuum lies along +z.", "cell_in_the_plane": [[13.88, 0.0], [-6.94, 12.02]], "molecules": ["Si 1.14 2.43 15.92; C -0.20 1.54 15.02; C 2.78 1.56 16.01; C 0.59 2.67 17.70; C 0.26 4.98 15.65; N 1.38 4.11 15.21; C 2.64 4.71 15.71", "Si -5.41 7.98 15.90; C -4.06 8.90 15.03; C -7.08 8.80 15.98; C -4.87 7.78 17.70; C -4.41 5.48 15.66; N -5.56 6.29 15.20; C -6.79 5.64 15.70", "Si 1.54 11.81 15.91; C 3.00 11.12 15.02; C 1.42 13.67 16.00; C 1.63 11.23 17.70; C -0.13 9.71 15.64; N 0.00 11.12 15.21; C -1.18 11.85 15.71"], "atoms_of_the_face_that_they_are_bonded_to": "Pt 1.41 3.99 13.00; Pt 8.34 6.41 13.00; Pt 0.05 11.21 13.00; Pt 2.84 11.20 12.97; Pt 0.00 1.59 12.97; Pt -4.14 8.83 12.97"}, "run_times": ["search for a layer's packing with the learned potential PET-MAD and D3(BJ), 5 runs (121 to 205 atoms): 202 to 1,268 s each on 32 vCPUs (AMD EPYC).", "r²SCAN+rVV10 relaxation, with the learned potential PET-MAD choosing the steps, 3 runs (100 to 142 atoms): 79 to 317 s each on 16 vCPUs (AMD EPYC, Intel Xeon).", "r²SCAN+rVV10 single point, with a search for lower electronic states, 7 runs (100 to 184 atoms): 1,229 to 4,305 s each on 16 vCPUs (AMD EPYC, Intel Xeon).", "anneals by molecular dynamics, and relaxations with a learned potential, and not DFT, 4 runs (121 to 184 atoms): 67 to 105 s each on one shared H100.", "r²SCAN+rVV10 start of a relaxation, with the learned potential PET-MAD choosing the steps, 19 runs (121 to 184 atoms): 282 to 1,042 s each on 16 vCPUs (AMD EPYC, Intel Xeon).", "r²SCAN+rVV10 relaxation of a molecule in the DFT code, with the learned potential PET-MAD choosing the steps, 2 runs (2 to 22 atoms): 24 to 67 s each on 8 vCPUs (AMD EPYC).", "r²SCAN+rVV10 single point of a molecule in the DFT code, with a search for lower electronic states, 2 runs (2 to 22 atoms): 29 to 70 s each on 8 vCPUs (AMD EPYC).", "search for a layer's weakest molecule with the learned potential PET-MAD and D3(BJ) (163 atoms): 34 s on 16 vCPUs (AMD EPYC).", "rev-vdW-DF2 single point, with a search for lower electronic states, 5 runs (100 to 184 atoms): 765 to 1,584 s each on 16 vCPUs (AMD EPYC, Intel Xeon).", "optB88-vdW single point, with a search for lower electronic states, 5 runs (100 to 184 atoms): 795 to 1,313 s each on 16 vCPUs (AMD EPYC, Intel Xeon).", "RPBE single point, with a search for lower electronic states, 5 runs (100 to 184 atoms): 749 to 1,042 s each on 16 vCPUs (AMD EPYC).", "rev-vdW-DF2 single point of a molecule in the DFT code, with a search for lower electronic states, 2 runs (2 to 22 atoms): 18 to 32 s each on 8 vCPUs (AMD EPYC).", "optB88-vdW single point of a molecule in the DFT code, with a search for lower electronic states, 2 runs (2 to 22 atoms): 18 to 32 s each on 8 vCPUs (AMD EPYC).", "RPBE single point of a molecule in the DFT code, with a search for lower electronic states, 2 runs (2 to 22 atoms): 11 to 19 s each on 8 vCPUs (AMD EPYC).", "r²SCAN+rVV10 single point, with a search for lower electronic states, 3 runs (100 to 163 atoms): 1,049 to 3,667 s each on 32 vCPUs (AMD EPYC)."]}